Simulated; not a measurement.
{"formula": "Mg7Rh", "space_group": "R-3m", "property": "electric field gradients and quadrupole couplings", "method": {"name": "r²SCAN", "program": "dft", "known_error": "In our tests on 74 crystals, 83 quadrupole couplings of various elements lay typically 10% from the measured ones, and within 25% four times in five, though small ones can be far off."}, "notes": ["The gradients are for atoms at rest. Vzz is the tensor's principal value of largest size. A coupling is the size of eQVzz/h, for the isotope's tabulated quadrupole moment Q (Stone, IAEA, INDC(NDS)-0833, 2021). A site's number counts its element's sites in the structure's order."], "caution": "Some of these results are doubtful; see the notes after them.", "structure": {"cell": {"a": 4.787, "c": 23.647}, "sites": [["Mg", "3a", 0, 0, 0], ["Mg", "6c", 0, 0, 0.1315], ["Mg", "6c", 0, 0, 0.2494], ["Mg", "6c", 0, 0, 0.3844], ["Rh", "3b", 0, 0, 0.5]], "relaxed_in": "r²SCAN", "starting_structure": "a calculated one from the Alexandria database"}, "values": {"sites": {"Mg1": {"Vzz_1e21_V_per_m2": -0.17, "asymmetry": 0.0, "Vzz_axis": "along c (towards a neighbouring Mg)", "isotope": "25Mg", "quadrupole_coupling_size_MHz": 0.839, "highest_NQR_line_MHz": 0.252}, "Mg2": {"Vzz_1e21_V_per_m2": 0.92, "asymmetry": 0.0, "Vzz_axis": "along c (towards a neighbouring Mg)", "isotope": "25Mg", "quadrupole_coupling_size_MHz": 4.44, "highest_NQR_line_MHz": 1.33}, "Mg3": {"Vzz_1e21_V_per_m2": 0.09, "asymmetry": 0.0, "Vzz_axis": "along c (towards a neighbouring Mg)", "isotope": "25Mg", "quadrupole_coupling_size_MHz": 0.457, "highest_NQR_line_MHz": 0.137}, "Mg4": {"Vzz_1e21_V_per_m2": -0.73, "asymmetry": 0.0, "Vzz_axis": "along c (towards a neighbouring Rh)", "isotope": "25Mg", "quadrupole_coupling_size_MHz": 3.5, "highest_NQR_line_MHz": 1.05}, "Rh": {"Vzz_1e21_V_per_m2": 1.23, "asymmetry": 0.0}}}, "ground_state": {"method": "r²SCAN", "program": "dft", "energy_above_hull_meV_per_atom": 90, "magnetic_order": "none"}, "notes_on_the_results": {"notes": ["At Mg1, a coarser mesh of k-points changes the gradient by 8%.", "At Rh, a coarser mesh of k-points may change the gradient by up to a quarter, or by 0.04 × 10²¹ V/m² where it is small."]}, "run_times": {"this_property": ["r²SCAN single point with electric field gradients, 2 runs (8 atoms): 3 s (1,323 k-points) and 17 s (2,916 k-points) on 16 vCPUs."]}}